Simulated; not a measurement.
{"formula": "HfPd4Zn3", "space_group": "Pmma", "property": "optical response and colour of a metal", "method": {"name": "r²SCAN", "program": "dft", "known_error": "In our tests on 21 metals, its reflectance near 633 nm missed the measured one by 4 percentage points in the median, but by 19 to 28 in copper, TiN and AuAl₂, and in an earlier test by 38 in VN."}, "notes": ["The spectrum is that of independent particles, without local fields or spin–orbit coupling. The free electrons' damping isn't calculated, but taken as 0.1 eV. The transitions between bands are smeared by 0.1 eV, and their lifetimes, which would smooth peaks and dips, are left out.", "A reflectance is a flat surface's at normal incidence, and the colour is that of its mirror reflection in daylight. They and ε are means over polarisations. The film is free-standing and has that mean ε, and the sunlight is AM1.5G. The sphere is far smaller than the wavelength, and a value for a range is a mean over photon energy. The dip is the lowest clear local minimum from 390 to 750 nm, and its place is only rough.", "The lowest plasmon is taken as the first energy at which ε₁ rises through zero with an ε₂ under 2, or under 5 if that zero is sharp. The strongest peak of energy loss can lie far higher. Over 8 eV ε₁ often grazes zero, so the plasmon can be many eV wide, and another zero could have counted. Its energy hasn't been tested against measurement."], "structure": {"cell": {"a": 9.007, "b": 5.808, "c": 4.582}, "sites": [["Hf", "2a", 0, 0, 0], ["Pd", "4h", 0, 0.2586, 0.5], ["Pd", "4k", 0.25, 0.2604, 0.084], ["Zn", "2b", 0, 0.5, 0], ["Zn", "2e", 0.25, 0, 0.5675], ["Zn", "2f", 0.25, 0.5, 0.5825]], "relaxed_in": "r²SCAN", "starting_structure": "a calculated one from the Alexandria database"}, "values": {"unscreened_plasma_energy_of_free_electrons_eV": 3.96, "least_unscreened_plasma_energy_over_polarisations_eV": 2.68, "polarisation_of_plasmon_and_onset": "along a", "lowest_plasmon_eV": 12.43, "interband_onset_eV": null, "reflectance_percent": {"450 nm": 46, "550 nm": 44, "633 nm": 56, "650 nm": 57}, "permittivity_at_633_nm": {"ε1": -3.3, "ε2": 14}, "dip_in_reflectance": {"wavelength_nm": 520, "reflectance_percent": 43}, "interband_ε2": {"0.5 eV": 74, "0.75 eV": 53, "1 eV": 54, "1.25 eV": 29, "1.5 eV": 20, "2 eV": 13, "3 eV": 13, "5 eV": 7.5}, "plasmonic_quality_−ε1/ε2_at_633_nm": 0.24, "colour_CIELAB": {"L*": 74, "a*": 8, "b*": 2, "C*": 8}, "sunlight_absorbed_by_an_opaque_piece_percent": 41, "daylight_through_a_10_nm_film_percent": 33, "width_of_hyperbolic_range_eV": 0.0, "absorption_of_a_small_sphere_in_water_um2_per_um3": {"400 to 700 nm": 18, "700 to 1350 nm": 5.2}, "mean_interband_ε2_from_800_to_2500_nm": 44}, "ground_state": {"method": "r²SCAN", "program": "dft", "energy_above_hull_meV_per_atom": 20, "magnetic_order": "none"}, "notes_on_the_results": {"notes": ["The free electrons' plasma energy is 3.96 eV (4.5 along a, 2.7 along b and 4.5 along c). The plasmon is given for light polarised along a, where the crystal conducts best. That polarisation's ε₁ first rises through zero at 0.72 eV, but with an ε₂ of 54 that is too damped to count as a plasmon. The lowest zero that is sharp, or has little loss, is the plasmon at 12.43 eV.", "For light polarised along a, the ε₂ of the transitions between bands is already over 1 at 0.3 eV, the lowest energy that is looked at, so no onset is given. A clear window, in which it stays under 1 just above the plasmon, is looked for only where the plasmon lies under 5 eV.", "At 633 nm, by axis, ε is −8.0 + 12i along a, 3.2 + 19i along b and −5.1 + 11i along c. Depending on the polarisation, it reflects 62% along a, 51% along b and 56% along c, a contrast of 12 points by the unrounded values.", "Between 0.5 and 5 eV, a small sphere of it in water absorbs with its most prominent peak at 2.16 eV, where its cross-section for each volume is 20 μm² per μm³ and ε is −3.3 + 9.2i for the polarisation that absorbs most. By 5 eV that cross-section has risen further, to 64. The sphere's plasmon needs ε₁ near −3.5 and a small ε₂.", "From 2.53 eV to 4.05 eV, ε₁ is negative for one polarisation and positive for another, and that is the widest of several such stretches. But to count as hyperbolic it has to be larger in size than ε₂ in both, and no such range is 0.05 eV wide. Within that stretch it comes nearest at 3.30 eV, where ε is 2.2 + 13i along a, −3.2 + 12i along b and 4.2 + 16i along c."]}, "run_times": {"this_property": ["r²SCAN single point with independent-particle optics (16 atoms, 240 k-points, 60-point k-mesh for the optics, 259 bands, k·p interpolation between the k-points): 6.5 min on 4 vCPUs (Intel Xeon)."]}}